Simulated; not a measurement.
{"formula": "La3Ge6N11", "space_group": "P4bm", "property": "piezoelectric response", "method": {"name": "r²SCAN, from the Berry phases and stresses of strained cells, the Born charges and the vibrations at Γ, at 0 K", "program": "dft", "known_error": "In our tests of r²SCAN on three crystals like wurtzite, d₃₃ was 2 to 20% from the measured one, and a soft crystal's coefficients, or those whose electrons' and atoms' parts largely cancel, can be much further off."}, "notes": ["The coefficients are the independent ones of one domain, in Voigt's notation, with x along a and y in the plane of a and b. e is for a held strain, and d for a free crystal. Both change sign in the inverted crystal.", "The remaining notes are on the crystal's structure and ground state.", "The gap in r²SCAN is typically 20 to 30% too narrow, by our tests."], "structure": {"cell": {"a": 10.536, "c": 5.115}, "sites": [["La", "2a", 0, 0, 0], ["La", "4c", 0.1797, 0.6797, 0.0108], ["Ge", "4c", 0.3811, 0.8811, 0.063], ["Ge", "8d", 0.079, 0.2084, 0.547], ["N", "2b", 0.5, 0, 0.1143], ["N", "4c", 0.3487, 0.8487, 0.7108], ["N", "8d", 0.0788, 0.2214, 0.1877], ["N", "8d", 0.0804, 0.8177, 0.678]], "relaxed_in": "r²SCAN", "starting_structure": "a guess, made by putting other elements into another crystal's structure, and relaxing or resizing it with learned potentials"}, "values": {"largest_longitudinal_e_C_per_m2": 1.3, "largest_longitudinal_d_pC_per_N": 5.9, "largest_shear_d_pC_per_N": 9.7, "size_of_hydrostatic_d_pC_per_N": 6.8, "largest_longitudinal_g_mV_m_per_N": 47.9, "largest_thickness_coupling_k2_percent": 6.5, "largest_shear_thickness_coupling_k2_percent": 3.1, "largest_clamped_film_e31f_C_per_m2": 0.25, "largest_harvesting_figure_GPa": 0.37, "e_C_per_m2": {"e15": -0.61, "e31": -0.44, "e33": -1.3}, "d_pC_per_N": {"d15": -9.7, "d31": -0.6, "d33": -5.6}, "elastic_constants_GPa": {"C11": 210, "C12": 94.1, "C13": 46.1, "C33": 221, "C44": 63.0, "C66": 99.7}}, "ground_state": {"method": "r²SCAN", "program": "dft", "energy_above_hull_meV_per_atom": 0, "magnetic_order": "none"}, "notes_on_the_results": {"notes": ["The longitudinal e is largest in size along c, at −1.30 C/m². Of that, +0.59 comes from the electrons with the atoms held, and −1.89 from the atoms' shifts.", "A plate's most nearly longitudinal thickness vibration has a coupling k² of up to 6.5%, with the plate's normal along c. Along it, the static permittivity with the cell held is 12.4, and the stiffness against stretching is 221 GPa. A shear thickness vibration's k² is up to 3.1%, with the normal along any direction normal to c. Its motion is along (x, y, z) = (0.00, 0.00, 1.00) if the normal lies along x, with an e of 0.61 C/m² in size and a stiffness at zero field of 63.0 GPa. The static permittivity along that normal is 20.7.", "In a film that its substrate holds in the plane, the transverse coefficient e₃₁,f, which is the charge on its faces for a stretch in the plane, is up to 0.25 C/m² in size, with the film's normal along (x, y, z) = (0.61, 0.61, 0.50). With that normal, e₃₁,f is +0.25 C/m² for a stretch along (x, y, z) = (−0.35, −0.35, 0.87), against −0.02 for one across that. Of the +0.25, +0.48 comes from the electrons with the atoms held, and −0.23 from the atoms' shifts, to which the vibration at 723 cm⁻¹ (89% N and 11% Ge, by kinetic energy) gives −0.21. The harvesting figure e₃₁,f²/ε is up to 0.37 GPa, with the normal along (x, y, z) = (0.60, 0.60, 0.52), where the film's relative permittivity is 19.1.", "In size, the largest longitudinal d is 5.9 pC/N, along any direction 31° from c. The largest voltage coefficient g of a plate with electrodes on its faces, which is d over the free crystal's permittivity, both along its normal, is 47.9 mV m/N, along c. The largest shear coefficient of any cut is 9.7 pC/N in size, with the field along any direction normal to c, and the shear in a plane that contains the field. The hydrostatic coefficient, which is the polarisation that an equal pressure on all sides gives, is 6.8 pC/N in size. For a field along the polar axis, in whichever sense gives the larger result, the least of the three principal strain coefficients is 0.6 pC/N. That is no further from zero than its error of 0.8 pC/N, so its sign isn't settled."]}, "run_times": {"this_property": ["r²SCAN DFPT Γ-point phonons, permittivity and Born charges with their ground state (40 atoms, 24 k-points, further k-points of its own for the field's response): 4.6 min on 16 vCPUs (Intel Xeon).", "r²SCAN single point with Berry-phase polarisation (40 atoms, 45 k-points): 2.2 min on 4 vCPUs (Intel Xeon).", "r²SCAN single point with Berry-phase polarisation, 4 runs (40 atoms, 45 k-points): 27 to 45 s each on 16 vCPUs (Intel Xeon), summing to 2.3 min.", "Together these used 2.0 vCPU-hours."]}}